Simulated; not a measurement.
{"formula": "SrZrSi3O9", "space_group": "P-6c2", "property": "spin–orbit splittings at the band edges", "method": {"name": "r²SCAN with spin–orbit coupling", "program": "dft", "known_error": "In our tests on 11 semiconductors with no atom heavier than tellurium, r²SCAN's split-off energies were typically 5% under the measured ones (in Carrier and Wei, arXiv:cond-mat/0403409), while its gaps are usually too narrow, and its spin splittings have had only one test against measurement (Sakano et al., arXiv:1205.3005)."}, "notes": ["The bands, and so the gap, were made self-consistent with spin–orbit coupling, with no atom moved.", "The remaining notes are on the crystal's structure and ground state.", "The gap in r²SCAN is typically 20 to 30% too narrow, by our tests."], "structure": {"cell": {"a": 6.632, "c": 10.071}, "sites": [["Sr", "2a", 0, 0, 0], ["Zr", "2c", "1/3", "2/3", 0], ["Si", "6k", 0.4323, 0.0531, 0.25], ["O", "6k", 0.4202, 0.2929, 0.25], ["O", "12l", 0.0866, 0.3917, 0.1162]], "relaxed_in": "r²SCAN", "starting_structure": "a guess, made by putting other elements into a known structure and scaling its cell"}, "values": {"r²SCAN_gap_without_the_coupling_eV": 5.36, "r²SCAN_gap_with_the_coupling_eV": 5.36, "valence_top_at": "K", "conduction_bottom_at": "Γ", "valence_spin_splitting_meV": 4, "conduction_spin_splitting_meV": 0, "conduction_spin_splitting_coefficient_α_eV_Å": "under 0.05"}, "ground_state": {"method": "r²SCAN", "program": "dft", "energy_above_hull_meV_per_atom": 10, "magnetic_order": "none"}, "notes_on_the_results": {"notes": ["Without the coupling, neither edge is a threefold level that lies clear of the other bands, so no split-off energy is given.", "Spins at the valence edge: the band's two branches lie 4.5 meV apart. The edge is a valley away from the k-points at which time reversal makes them meet, so it has no linear coefficient.", "Spins at the conduction edge: the band's two branches lie within 1 meV of each other. Near Γ they have no splitting that is linear in k, or one with a coefficient under 0.05 eV Å."]}, "run_times": {"this_property": ["r²SCAN+SOC single point with band energies (28 atoms, 48 k-points, with a search for the band edges over many further k-points): 63 s on 16 vCPUs (AMD EPYC)."]}}